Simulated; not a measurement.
{"formula": "In3CrS6", "space_group": "R3", "property": "electric field gradients and quadrupole couplings", "method": {"name": "r²SCAN", "program": "dft", "known_error": "In our tests on 74 crystals, none a known magnet or with a U, 83 quadrupole couplings lay typically 10% from the measured ones, but small ones can be far off, and in four salts with nearly degenerate d orbitals Fe's Mössbauer splittings were mostly 1.6 to 3 times too large."}, "notes": ["The gradients are for atoms at rest. Vzz is the tensor's principal value of largest size. A coupling is the size of eQVzz/h, for the isotope's tabulated quadrupole moment Q (Stone, IAEA, INDC(NDS)-0833, 2021). A site's number counts its element's sites in the structure's order.", "Spin–orbit coupling is left out, which can move the gradients at and beside In. In our tests it moved some heavy elements' by next to nothing, and Bi's in Bi₂Se₃ by over half.", "The gradients are those of the magnetic state, whose order, uneven filling of the orbitals or slight distortion can give a site a gradient or an asymmetry that the structure's symmetry forbids. Where it makes a site's atoms differ, the largest is given. An NQR line leaves out the hyperfine field of that order, which would split it.", "The remaining notes are on the crystal's structure and ground state.", "r²SCAN can choose the wrong magnetic order, or give one to a crystal that really has none."], "caution": "The crystal's structure or ground state is in some doubt; see the notes after the results.", "structure": {"cell": {"a": 6.464, "c": 17.321}, "sites": [["In", "3a", 0, 0, 0], ["In", "3a", 0, 0, 0.2067], ["In", "3a", 0, 0, 0.4897], ["Cr", "3a", 0, 0, 0.6961], ["S", "9b", 0.0362, 0.3405, 0.7677], ["S", "9b", 0.0456, 0.6694, 0.2717]], "relaxed_in": "r²SCAN", "starting_structure": "a calculated one from the Alexandria database"}, "values": {"sites": {"In1": {"Vzz_1e21_V_per_m2": 3.16, "asymmetry": 0.01, "Vzz_axis": "along c", "isotope": "115In", "quadrupole_coupling_size_MHz": 59.0, "highest_NQR_line_MHz": 9.83}, "In2": {"Vzz_1e21_V_per_m2": 2.56, "asymmetry": 0.01, "Vzz_axis": "along c", "isotope": "115In", "quadrupole_coupling_size_MHz": 47.7, "highest_NQR_line_MHz": 7.95}, "In3": {"Vzz_1e21_V_per_m2": 5.05, "asymmetry": 0.01, "Vzz_axis": "along c", "isotope": "115In", "quadrupole_coupling_size_MHz": 94.3, "highest_NQR_line_MHz": 15.7}, "Cr": {"Vzz_1e21_V_per_m2": -0.047, "asymmetry": 0.8, "isotope": "53Cr", "quadrupole_coupling_size_MHz": 0.169, "highest_NQR_line_MHz": 0.093}, "S1": {"Vzz_1e21_V_per_m2": -5.39, "asymmetry": 0.55, "isotope": "33S", "quadrupole_coupling_size_MHz": 9.04, "highest_NQR_line_MHz": 4.74}, "S2": {"Vzz_1e21_V_per_m2": -5.7, "asymmetry": 0.48, "isotope": "33S", "quadrupole_coupling_size_MHz": 9.56, "highest_NQR_line_MHz": 4.96}}}, "ground_state": {"method": "r²SCAN", "program": "dft", "energy_above_hull_meV_per_atom": 40, "magnetic_order": "antiferromagnetic"}, "notes_on_the_results": {"notes": ["By Löwdin's projections, In1's p orbital along the axis of Vzz holds 0.50 electrons, and the two across it 0.53 each on average; In2's p orbital along the axis of Vzz holds 0.50 electrons, and the two across it 0.51 each on average; In3's p orbital along the axis of Vzz holds 0.49 electrons, and the two across it 0.52 each on average. These counts move charge from anions to cations, so they compare only between sites with like neighbours, and to about 0.03 electron. In our tests an imbalance of under 0.2 electron followed the gradient poorly.", "The remaining notes are on the crystal's structure and ground state.", "Without a U, the gap in r²SCAN of a compound with moments on an open d shell can be several times too narrow."]}, "run_times": {"this_property": ["r²SCAN single point with electric field gradients (20 atoms, 108 k-points, spin-polarised): 79 s on 16 vCPUs (AMD EPYC).", "r²SCAN single point (20 atoms, 108 k-points, spin-polarised): 65 s on 16 vCPUs (AMD EPYC).", "Together these used 38 vCPU-minutes."]}}